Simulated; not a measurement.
{"formula": "Mn2Ir6B", "space_group": "Fm-3m", "property": "plasma frequency and Fermi velocity", "method": {"name": "r²SCAN", "program": "The DFT code and BoltzTraP2 26.3.1", "known_error": "In our tests on 28 metals, its plasma frequencies missed the measured ones by 13% in the median and were mostly too high, most of all in the magnets Fe and FeSn, at 1.7 and 2.6 times the measured."}, "notes": ["BoltzTraP2 interpolated the bands from 1404 irreducible k-points. The sums over the Fermi surface are at 300 K, without spin–orbit coupling, averaged over magnetic domains. The plasma frequency is Drude's, unscreened. All electrons are taken to have one mean free path λ, which isn't calculated. Correlations that make electrons heavier are left out.", "These are the figures of the magnetic order that is given, and can change much with that order.", "The remaining notes are on the crystal's structure and ground state.", "r²SCAN can give a metal moments that are too large, or that the real one lacks, and can choose the wrong order."], "structure": {"cell": {"a": 7.885}, "sites": [["Mn", "8c", 0.25, 0.25, 0.25], ["Ir", "24e", 0.2603, 0, 0], ["B", "4a", 0, 0, 0]], "relaxed_in": "r²SCAN", "starting_structure": "a calculated one from the Alexandria database"}, "values": {"plasma_frequency_eV": 3.96, "rms_fermi_velocity_1e5_m_per_s": 3.46, "resistivity_times_mean_free_path_1e-16_ohm_m2": 12.1}, "ground_state": {"method": "r²SCAN", "program": "dft", "energy_above_hull_meV_per_atom": 35, "magnetic_order": "antiferromagnetic"}, "notes_on_the_results": {"notes": ["On their own k-mesh, these sums have 0.68 states per eV and atom at the Fermi level."]}, "run_times": {"this_property": ["r²SCAN single point with band energies, 13 runs (18 atoms, 392 k-points, spin-polarised): from 25 s (bands at 40 k-points) to 86 s (bands at 320 k-points) on 16 vCPUs, summing to 13 min.", "BoltzTraP2, band interpolation and Boltzmann transport, 5 runs (18 atoms, 30 bands): from 5 s (40 irreducible k-points) to 22 s (1,404 irreducible k-points) on 4 vCPUs (AMD EPYC), summing to 53 s.", "Together these used 3.5 vCPU-hours."]}}